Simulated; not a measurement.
{"formula": "CaMgSi2O6", "space_group": "C2/c", "property": "point defect", "of": {"defect": "Al on Si's site"}, "method": {"name": "r²SCAN supercell at one k-point, searched from several starting structures in PBEsol, relaxed in VASP, given its energies by single points in our DFT code, corrected for its size, and set against HSE06's band edges", "program": "VASP 6.6.1 for the supercells' structures, with our DFT code for their energies, our DFT code for the band edges and the permittivity, and pydefect 0.10.1 for the correction", "known_error": "Twenty-four acceptors' levels were 0.26 eV from measured ones on average, and mostly too deep; formation energies were 0.5 eV off for Schottky and Frenkel pairs, nearly all in halides, and a like calculation of neutral oxygen vacancies was 0.8 eV off. All those tests but the oxygen vacancies' had VASP's energies for the supercells, and not our DFT code's. The cells weren't relaxed again in our DFT code, which would usually change the energies only slightly. A capture's relaxation and emission peak are more sensitive to that."}, "notes": ["Charges from +1 to −1 were calculated, in a supercell of 60 atoms whose images lie 9.6 Å apart. There, at one mean-value k-point, away from Γ, VASP relaxed ten defect structures with PBEsol, and then, with r²SCAN, the best at each charge that the defect held. A relaxation stops, often at its first step in the second functional, once it is predicted to gain under 4 meV more in the first or 8 meV in the second, and that gain is counted. One that runs out of steps may have up to 50 meV left. The size correction (after Kumagai and Oba) uses a static permittivity of 6.0 to 7.0 by axis.", "The remaining notes are on the crystal's structure and ground state.", "The gap in r²SCAN is typically 20 to 30% too narrow, by our tests."], "caution": "Some of these results are doubtful; see the notes after them.", "values": {"host_band_gap_eV": 6.5, "stable_charges": [1, 0, -1], "transition_levels": [{"charges": "+1/0", "above_valence_band_eV": 0.18, "below_conduction_band_eV": 6.33}, {"charges": "0/-1", "above_valence_band_eV": 1.68, "below_conduction_band_eV": 4.82}], "formation_energy_with_fermi_level_at_valence_band_top_eV": {"+1": null, "0": 2.45, "-1": 4.13}, "formation_energy_with_fermi_level_in_mid_gap_eV": 0.88, "growth_for_these_energies": {"favours_the_defect": "most", "chemical_potentials_from_elements_at_0_K_eV": {"Al": -6.95, "Si": -7.05}, "in_equilibrium_with": ["the phases into which the crystal would decompose, in its place", "O₂ gas at 1000 K and 1 bar", "solid CaSiO₃ from the Materials Project", "solid Ca₃Mg₅Si₈O₂₄ from the Materials Project", "solid Mg₂SiO₄ from the Materials Project", "solid Ca₆Mg₅Al₂Si₁₁O₃₆ from the Materials Project"]}, "unpaired_electrons": {"+1": null, "0": 1, "-1": 0}, "capture_of_a_carrier": {"charge_before": 0, "captures": "electron", "zero_phonon_line_eV": 4.82, "relaxation_energy_eV": null, "mean_phonon_energy_meV": null, "huang_rhys_factor": null, "classical_barrier_to_nonradiative_capture_eV": null, "emission_peak_if_radiative_eV": null, "emission_width_at_300_K_eV": null}}, "structure": {"cell": {"a": 10.012, "b": 9.699, "c": 5.505, "beta": 110.84}, "sites": [["Ca", "4e", 0, 0.107, 0.25], ["Mg", "4e", 0, 0.7601, 0.25], ["Si", "8f", 0.1996, 0.417, 0.1987], ["O", "8f", 0.1143, 0.2751, 0.1114], ["O", "8f", 0.1272, 0.096, 0.6861], ["O", "8f", 0.1547, 0.4882, 0.4315]], "relaxed_in": "r²SCAN", "starting_structure": "a calculated one from the Materials Project"}, "ground_state": {"method": "r²SCAN", "program": "our DFT code", "energy_above_hull_meV_per_atom": 80, "magnetic_order": "none"}, "notes_on_the_results": {"notes": ["Aligned by the mean electrostatic potential, HSE06's valence-band top lies 0.84 eV below r²SCAN's, and its conduction-band bottom 0.30 eV above r²SCAN's, whose gap is 5.36 eV with the supercell's settings. Unless it is said below, a deep level stays put while those edges move, so its depth changes by that edge's shift.", "The formation energies and levels are from single points in our DFT code with r²SCAN, at the same k-point, on the structures that VASP relaxed: the perfect cell's and the defect's at charges of +1, 0 and −1. The elements' energies are our DFT code's too, as the chemical potentials are. The structures, the spins, the orbitals that decide which states count and the relaxation that follows a capture are VASP's. So are r²SCAN's own gap and band edges above, and the energy by which the perfect crystal traps a carrier, which therefore compares only roughly with the energies here.", "At a charge of −1, it has 4 O at 1.71 to 1.78 Å, where Si had 4 O at 1.60 to 1.66 Å. At a charge of 0, with one unpaired electron and 66% of the atoms' spin on one O, it has 4 O at 1.72 to 1.79 Å, where Si had 4 O at 1.60 to 1.66 Å. At a charge of +1, it has 4 O at 1.69 to 1.84 Å, where Si had 4 O at 1.60 to 1.66 Å, and lies 0.5 Å off the site, and one O atom has moved 1.1 Å off its site, and two O have formed a bond of 1.54 Å.", "These energies put the crystal 65 meV per atom above its competing phases of other formulas, so it is taken as level with them, which narrows the chemical potentials' range or fixes them.", "At a charge of 0 the defect can capture an electron from the conduction-band bottom, which frees 4.82 eV. The energy that the atoms then give to phonons is too sensitive to the small forces that were left on the initial structure, so it isn't given, and nor is what follows from it. Any error in HSE06's gap passes into these energies.", "O₂ is taken as no richer than at 1000 K and 1 bar, and all else is at 0 K. With the Fermi level less than 2.37 eV below the conduction-band bottom its energy is below zero, so it would form until it had pushed the Fermi level back. No growth is in equilibrium with so unstable a crystal. Its own atoms' chemical potentials are on average 0.06 eV higher than those that are used, and one element's may be many times that, which would shift the formation energies, but not the levels.", "The level (+1/0) lies inside r²SCAN's own valence band, and would leave the gap if it moved with that edge to HSE06's. By this method, the last hole at a charge of +1 is bound hardly more deeply, if at all, than one that traps itself in the perfect crystal, which gains 1.01 eV with its self-interaction avoided. So it may belong or pass to the host, and that charge may not be stable. This Al has no valence electron left to give once the defect's charge is −1, so at +1 the further holes are on the host's atoms. Only the nearest neighbours are listed, so longer bonds may be left out. HSE06 often makes so wide a gap too narrow, by a few tenths of an eV or, in the widest, by over 2 eV, so levels may lie further from one edge or both than is given, and one just inside the true gap may be missed. The edges' error also passes into the formation energies of charged states, and of those with a shallow or localised carrier.", "With two or more holes, this defect may have a lower structure than the search found, since two O atoms can then bond, and not every pair was tried. So the values that this is likeliest to change aren't given, and the others are for the structures that were found.", "The remaining notes are on the crystal's structure and ground state.", "The crystal lies 80 meV per atom above another structure of this formula, a measured one (COD 1000007) in space group C2/c too but with its atoms arranged differently."]}, "run_times": {"this_property": ["Our DFT code, r²SCAN single point (20 atoms, 36 k-points): 12 s on 4 vCPUs (AMD EPYC).", "Our DFT code, HSE06 single point with band energies (20 atoms, 24 k-points, bands at 1 k-point): 49 s on 16 vCPUs (AMD EPYC).", "Our DFT code, r²SCAN single point with band energies (20 atoms, 75 k-points, bands at 4 k-points): 17 s on 4 vCPUs (AMD EPYC).", "Our DFT code, r²SCAN DFPT Γ-point phonons, permittivity and Born charges with their ground state (20 atoms, 36 k-points, further k-points of its own for the field's response): 26 s on 16 vCPUs (AMD EPYC).", "pydefect, finite-size charge corrections, 11 runs: 2 to 3 s each on 4 vCPUs (AMD EPYC), summing to 29 s.", "Our DFT code, r²SCAN single point, 4 runs (60 atoms, 1 k-point): from 10 s to 23 s (spin-polarised) on 4 vCPUs (Intel Xeon), summing to 56 s.", "Its runs, timed or not, include those on the perfect crystal, and any on an element, but not those behind its hull of competing phases."]}}